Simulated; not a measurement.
{"formula": "MgPd2Au", "space_group": "P4/mmm", "property": "plasma frequency and Fermi velocity", "method": {"name": "r²SCAN", "program": "The DFT code and BoltzTraP2 26.3.1", "known_error": "In our tests on 28 metals, its plasma frequencies missed the measured ones by 13% in the median and were mostly too high, most of all in the magnets Fe and FeSn, at 1.7 and 2.6 times the measured."}, "notes": ["BoltzTraP2 interpolated the bands from 294 irreducible k-points. The sums over the Fermi surface are at 300 K, without spin–orbit coupling. The plasma frequency is Drude's, unscreened. All electrons are taken to have one mean free path λ, which isn't calculated. Correlations that make electrons heavier are left out."], "values": {"plasma_frequency_eV": 5.97, "rms_fermi_velocity_1e5_m_per_s": 7.04, "resistivity_times_mean_free_path_1e-16_ohm_m2": 11.2, "lowest_plasma_frequency_eV": 5.68, "highest_plasma_frequency_eV": 6.52, "resistivity_times_mean_free_path_along_best_axis_1e-16_ohm_m2": 10.0, "resistivity_times_mean_free_path_along_worst_axis_1e-16_ohm_m2": 11.9}, "structure": {"cell": {"a": 4.065, "c": 3.828}, "sites": [["Mg", "1a", 0, 0, 0], ["Pd", "2e", 0, 0.5, 0.5], ["Au", "1c", 0.5, 0.5, 0]], "relaxed_in": "r²SCAN", "starting_structure": "a calculated one from the Alexandria database"}, "ground_state": {"method": "r²SCAN", "program": "dft", "energy_above_hull_meV_per_atom": 0, "magnetic_order": "none"}, "notes_on_the_results": {"notes": ["The plasma frequency is 5.68 eV in the ab plane and 6.52 along c, with a root mean square of 5.97. On their own k-mesh, these sums have 0.44 states per eV and atom at the Fermi level.", "The resistivity times λ is 11.9 × 10⁻¹⁶ Ω m² in the ab plane and 10.0 along c, with a harmonic mean of 11.2."]}, "run_times": {"this_property": ["r²SCAN single point with band energies, 3 runs (4 atoms, 686 k-points): from 8 s (bands at 120 k-points) to 13 s (bands at 320 k-points) on 4 vCPUs (AMD EPYC), summing to 31 s.", "BoltzTraP2, band interpolation and Boltzmann transport, 2 runs (4 atoms, 6 bands): 13 s (120 irreducible k-points) and 16 s (294 irreducible k-points) on 4 vCPUs (AMD EPYC).", "Together these used 4.0 vCPU-minutes."]}}